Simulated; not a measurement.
{"formula": "Cs2WOCl5", "space_group": "I4mm", "property": "effective masses", "method": {"name": "r²SCAN+U+rVV10 without spin–orbit coupling or phonons, as the bare bands' conductivity masses, averaged over each edge's carriers at 300 K", "program": "The DFT code and BoltzTraP2 26.3.1"}, "notes": ["A carrier's mass is the harmonic mean over directions.", "The distance to the next band is the least at one k-point, among the states within 0.1 eV of the edge.", "The masses are averaged over magnetic domains.", "Spin–orbit coupling on its heavy atoms can change the masses markedly.", "The moments are held in their order, which a real crystal may have lost at 300 K. Another order, even of nearly the same energy, can halve or double a heavy mass.", "These masses can depend strongly on the U, and with the same U two codes differed by a quarter in one of our tests. Real carriers in such a crystal may hop as small polarons, which are left out.", "The remaining notes are on the crystal's structure and ground state.", "The magnetic orders were compared without spin–orbit coupling, which is strong on W, and can change which is lowest.", "r²SCAN+U+rVV10 can choose the wrong magnetic order, or give one to a crystal that really has none.", "A U can give moments to a compound with one d electron that really has none, as it does the metal SrVO₃, and VO₂, whose ions really pair."], "caution": "Some of these results are doubtful; see the notes after them.", "values": {"electron_mass_mₑ": 6.4, "electron_masses_by_direction_mₑ": {"in the ab plane": 9.0, "along c": 4.1}, "electron_density_of_states_mass_mₑ": 6.2, "effective_density_of_conduction_states_at_300_K_per_cm3": 3.9e+20, "distance_to_the_next_conduction_band_of_its_spin_eV": 0.01, "hole_mass_mₑ": 11, "hole_masses_by_direction_mₑ": {"in the ab plane": 10, "along c": 11}, "hole_density_of_states_mass_mₑ": 6.4, "effective_density_of_valence_states_at_300_K_per_cm3": 4.1e+20, "distance_to_the_next_valence_band_of_its_spin_eV": 0.7}, "structure": {"cell": {"a": 7.105, "c": 10.232}, "sites": [["Cs", "4b", 0, 0.5, 0], ["W", "2a", 0, 0, 0.2296], ["O", "2a", 0, 0, 0.0629], ["Cl", "2a", 0, 0, 0.4793], ["Cl", "8c", 0.2387, 0.2387, 0.2506]], "relaxed_in": "r²SCAN+U+rVV10 (U = 3 eV on W)", "starting_structure": "a calculated one from the Alexandria database"}, "ground_state": {"method": "r²SCAN+U+rVV10", "program": "dft", "energy_above_hull_meV_per_atom": 0, "magnetic_order": "antiferromagnetic"}, "notes_on_the_results": {"notes": ["HSE06 puts a band edge in another valley, so the masses may differ from these.", "The magnetic cell is twice as large as the crystal's primitive cell. That folds the bands, so the next band can be the same one, brought from another wavevector.", "The remaining notes are on the crystal's structure and ground state.", "The gap in r²SCAN+U+rVV10 may be too narrow, but a U on Mo or W can also open a gap in a crystal that is really a metal."], "on_the_method": {"known_error": "We have no test on magnets or on bands as narrow as its electrons' and holes', whose masses depend strongly on the functional and the U, and whose real carriers often hop as small polarons."}}, "run_times": {"this_property": ["r²SCAN+U+rVV10 single point with band energies, 6 runs (18 atoms, 72 k-points, spin-polarised): from 13 s (bands at 1 k-point) to 2.7 min (bands at 320 k-points) on 16 vCPUs (Intel Xeon), summing to 9.3 min.", "BoltzTraP2, band interpolation and Boltzmann transport (18 atoms, 10 bands, 154 irreducible k-points): 3 s on 4 vCPUs (AMD EPYC).", "Together these used 2.5 vCPU-hours."]}}